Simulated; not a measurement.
{"formula": "RbGe2SiP3", "space_group": "Pmc2_1", "property": "refractive index and optical absorption", "method": {"name": "r²SCAN+rVV10 by independent particles, moved to HSE06's gap, without excitons, local fields, phonons or spin–orbit coupling", "program": "dft", "known_error": "In our tests on 54 crystals with direct gaps over 1.2 eV, it missed the refractive index measured below the gap by 3% on average, while Abbe numbers were about a quarter too high, and absorption near the edge was often only half the measured."}, "notes": ["The onsets share the error of HSE06's gap. In our tests on 150 semiconductors to which it gave 1 to 4 eV, HSE06 missed the measured gap by 0.3 eV on average, and was up to about 1 eV too narrow in ionic ones.", "Coordinates of k are in the reciprocal axes of the conventional cell."], "caution": "Some of these results are doubtful; see the notes after them.", "values": {"refractive_index_at_long_wavelengths": 2.8, "electronic_permittivity": 7.86, "refractive_index_at_589_nm": 3.16, "refractive_index_at_589_nm_by_polarisation": {"along a": 3.31, "along b": 2.91, "along c": 3.24}, "birefringence_at_long_wavelengths": 0.286, "birefringence_at_589_nm": 0.404, "abbe_number": null, "onset_of_direct_absorption_at_1_per_μm_eV": 2.2, "onset_above_band_gap_eV": 0.67, "onset_of_direct_absorption_at_10_per_μm_eV": 2.79, "direct_absorption_at_589_nm_per_μm": 0.82, "efficiency_of_an_ideal_solar_cell_0.5_μm_thick_by_direct_absorption_percent": 12.6}, "structure": {"cell": {"a": 3.613, "b": 9.416, "c": 10.627}, "sites": [["Rb", "2a", 0, 0.1079, 0], ["Ge", "2a", 0, 0.2592, 0.2973], ["Ge", "2b", 0.5, 0.35, 0.5886], ["Si", "2a", 0, 0.4891, 0.862], ["P", "2a", 0, 0.3064, 0.7218], ["P", "2b", 0.5, 0.1845, 0.4286], ["P", "2b", 0.5, 0.4291, 0.987]], "relaxed_in": "r²SCAN+rVV10", "starting_structure": "a calculated one, made by putting other elements into a structure from the Materials Project or the Crystallography Open Database and relaxing it with the learned potential PET-OMat"}, "ground_state": {"method": "r²SCAN+rVV10", "program": "dft", "energy_above_hull_meV_per_atom": 56, "magnetic_order": "none"}, "notes_on_the_results": {"notes": ["Every transition is moved up by 0.40 eV, which makes the least direct gap 1.94 eV, as in HSE06. The band gap in HSE06 is 1.53 eV, and without phonons nothing is absorbed between the two.", "The transition across r²SCAN+rVV10's least direct gap, at a point near k = (0, 0, 0.37), is weak: its Kane energy 2|p|²/m is 0.08 eV, as a mean over polarisations (0.00 along a, 0.00 along b and 0.24 along c). The first transition at that point whose mean Kane energy is 1 eV or more lies 0.86 eV higher.", "Some polarisation reaches 1 per μm at 2.02 eV, and at 2.44 eV all of them do, a spread of 0.42 eV. By axis, it is first reached at 2.44 eV along a, 2.17 eV along b and 2.02 eV along c. In between, the strongest absorption falls back to 1.3 per μm, at 2.41 eV.", "Up to 9 eV, the mean ε₂, smoothed by 0.1 eV, has a peak of 16 at 5.0 eV.", "Light of 589 nm lies above the direct gap, so the index there is the real part of a complex one, which we haven't tested and which can change fast with the wavelength. The mean index rises by 0.3750 from 656 to 486 nm, for an Abbe number of 5.8, which doesn't count, since the crystal absorbs at or near those wavelengths.", "Sunlight (AM1.5G) offers 28.0 mA/cm² above the band gap of 1.53 eV, of which a film 500 nm thick on a mirror, with no reflection at its front, absorbs 11.4 by direct transitions. With only the radiative loss of a perfect absorber with that gap, a film's efficiency would be 12.6%. With so indirect a gap a real film also absorbs with a phonon's help, as silicon does, and could be far more efficient.", "The remaining notes are on the crystal's structure and ground state.", "At its size, the gap in r²SCAN+rVV10 is typically 20 to 40% too narrow, by our tests, and can be under half the real one."]}, "run_times": {"this_property": ["HSE06 single point with band energies (14 atoms, 48 k-points, bands at 2 k-points): 41 s on 16 vCPUs (Intel Xeon).", "r²SCAN+rVV10 single point with independent-particle optics (14 atoms, 60 k-points, 30-point k-mesh for the optics, 122 bands, k·p interpolation between the k-points): 3.0 min on 4 vCPUs (Intel Xeon).", "r²SCAN+rVV10 single point with independent-particle optics (14 atoms, 60 k-points, 1 k-point for the optics, 25 empty bands): 1.8 min on 4 vCPUs (Intel Xeon).", "Together these used 30 vCPU-minutes."]}}